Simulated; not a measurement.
{"material": "amorphous Si₆₆H₃₄ at 1.916 g/cm³", "family": "covalent amorphous films", "design": {"base": "Si", "second": "H", "second_percent": 34, "third": null, "third_percent": 0, "fourth": null, "fourth_percent": 0, "packing": 89}, "nominal_atomic_percent": {"H": 34.0, "Si": 66.0}, "method": "One cell of this glass, which learned potentials quenched from the melt and DFT then relaxed. One cell's values scatter about the glass's. Springs hindered gas molecules from forming while it was hot, and where there is Si they also hinder any O from bonding to C or H. The density is an input. So fast a quench leaves far more dangling bonds than a real film has, and the composition may really crystallise or unmix. VASP then calculated the cells in r²SCAN+rVV10 at one k-point, without spin. A cell counts as relaxed if no force is over 0.15 eV/Å. A learned potential proposes how the ions follow a strain or a field, and directions in which it slides are pinned. That can leave one cell's modulus a fifth too high. The moduli are Voigt's averages, an upper bound. Neighbours are counted within 0.4 Å of the sum of their covalent radii but not across four-membered rings, and their means are over the atoms other than hydrogen. The mean bond length averages each kind of bond's median, and leaves out bonds to hydrogen. The formation energy is from the elements' crystals and molecules, whose runs had their own cutoff and k-meshes, with no correction. The electrons' responses are plain r²SCAN's. The spectrum is of independent electrons on a finer mesh, with the empty bands raised by HSE06's shift. The index is at 633 nm, from ε∞ in a finite field, with that spectrum's dispersion. A defect's absorption can pull a cell's index below √ε∞.", "check_against_measurements": {"summary": "Against measurements on deposited films, at their measured densities, this method's mean error, and its root-mean-square error in a change, were: Young's modulus 15% high and 31% (9 cases, and 4 with no value); index 31% high and 76% (10 cases, and 7 with no value); dielectric constant κ 4% low and 23% (13 cases, and 1 with no value). Over amorphous materials of all sorts, they were 1% high and 2% for 50 bond lengths, and 1% high and 13% for 53 coordination numbers. The index did no better than predicting no change. No formation energy or thermal conductivity was compared.", "properties": {"Young's modulus": {"bar": "missed, with an error in a change of 31%, against a bar of 22% and 143% for predicting no change", "least_change_taken_as_resolved": "37%"}, "dielectric constant κ": {"bar": "missed, with an error in a change of 23%, against a bar of 15% and 40% for predicting no change", "least_change_taken_as_resolved": "27%"}, "mean bond length": {"bar": "missed, with an error in a change of 2.7% among films, against a bar of 2% and 22% for predicting no change", "least_change_taken_as_resolved": "4%"}, "mean coordination number": {"bar": "missed, with an error in a change of 13% (15% among films), against a bar of 10% and 69% for predicting no change", "least_change_taken_as_resolved": "17%"}}, "failed": {"refractive index": "an error in a change of 76%, against a bar of 3.5% and 18% for predicting no change"}}, "atoms_in_the_cell": {"H": 44, "Si": 86}, "density_g_per_cm3": 1.916, "youngs_modulus_gpa": 59.556, "mean_coordination": 4.0, "mean_bond_length_angstrom": 2.348, "formation_energy_ev_per_atom": 0.197, "pressure_gpa": 1.3, "bulk_modulus_gpa": 44.096, "shear_modulus_gpa": 23.357, "hse06_gap_between_levels_at_gamma_ev": 0.085, "failures": ["It gave no response to a field. Its gap in r²SCAN is under 0.25 eV, which is too narrow for a finite field."], "structure_from_the_learned_potential": {"cubic_cell_side_angstrom": 12.87, "positions_angstrom": {"H": [[5.795, 11.784, 8.762], [9.531, 8.013, 6.826], [5.818, 9.759, 6.38], [2.659, 7.434, 3.471], [3.945, 10.948, 7.257], [3.21, 10.029, 3.308], [5.791, 7.698, 0.592], [1.69, 9.014, 9.266], [6.148, 10.098, 10.143], [12.249, 8.677, 2.765], [2.198, 6.814, 9.074], [6.267, 11.896, 5.804], [8.156, 12.254, 6.878], [3.447, 10.218, 10.803], [11.536, 7.475, 10.462], [11.36, 5.193, 9.844], [8.187, 11.399, 11.475], [10.356, 6.144, 5.614], [12.66, 7.436, 11.794], [2.815, 7.767, 10.912], [8.65, 10.487, 3.171], [7.504, 7.895, 3.37], [1.389, 7.862, 1.428], [5.389, 2.149, 2.092], [7.555, 8.745, 5.597], [5.961, 3.954, 2.47], [0.278, 9.834, 0.302], [11.515, 11.249, 1.193], [8.453, 7.547, 12.758], [8.514, 9.94, 9.016], [6.51, 6.206, 2.332], [2.629, 5.284, 3.659], [11.398, 0.599, 2.292], [6.454, 11.478, 0.18], [5.295, 0.831, 9.97], [0.836, 8.957, 11.055], [5.212, 7.194, 4.337], [0.829, 12.097, 0.7], [7.095, 1.256, 8.097], [10.392, 8.186, 11.812], [10.186, 7.321, 2.399], [9.565, 7.965, 4.524], [8.136, 9.717, 0.319], [7.055, 7.241, 7.271]], "Si": [[3.016, 4.023, 11.896], [10.738, 8.789, 7.217], [3.012, 2.674, 8.657], [3.665, 12.794, 12.657], [0.532, 5.566, 4.815], [4.246, 7.458, 10.634], [9.331, 2.338, 3.936], [12.402, 7.175, 7.722], [12.782, 6.049, 12.273], [11.827, 10.1, 5.635], [0.226, 9.23, 3.858], [9.484, 0.05, 6.807], [7.72, 0.67, 3.506], [6.112, 0.376, 5.196], [2.425, 1.909, 12.671], [5.282, 5.776, 4.814], [6.012, 0.011, 12.821], [1.71, 1.848, 2.001], [6.829, 7.218, 8.741], [10.634, 9.546, 11.275], [4.627, 9.627, 7.253], [9.013, 10.677, 12.467], [8.122, 7.713, 4.708], [7.599, 1.223, 11.453], [1.003, 4.67, 10.785], [10.43, 2.961, 9.431], [0.018, 9.993, 11.722], [4.089, 5.968, 6.879], [8.854, 4.554, 3.347], [9.274, 11.851, 3.143], [3.455, 5.414, 0.91], [1.74, 7.607, 4.625], [3.904, 4.662, 3.194], [10.005, 10.036, 9.067], [12.619, 0.494, 4.973], [10.509, 5.873, 2.254], [0.756, 10.924, 6.914], [10.255, 12.032, 1.007], [10.999, 6.585, 9.435], [8.699, 6.284, 12.02], [8.218, 2.629, 0.397], [11.13, 3.413, 7.17], [0.881, 1.657, 8.607], [4.524, 3.74, 10.126], [5.133, 6.623, 12.659], [9.732, 0.898, 10.389], [6.621, 1.431, 1.652], [11.577, 5.568, 6.238], [11.503, 1.666, 3.334], [12.729, 5.33, 2.668], [1.514, 3.572, 5.38], [2.015, 12.387, 1.549], [1.8, 12.14, 5.121], [8.72, 6.419, 9.718], [7.593, 5.443, 5.175], [6.729, 3.29, 10.779], [12.621, 2.78, 10.296], [1.32, 6.392, 1.2], [6.337, 1.926, 6.992], [6.874, 4.948, 12.494], [4.653, 12.672, 9.103], [1.342, 8.834, 7.835], [0.037, 12.335, 8.648], [10.629, 5.295, 12.859], [9.336, 2.356, 6.235], [10.694, 12.002, 5.037], [1.235, 5.74, 8.743], [2.458, 4.418, 7.27], [10.592, 3.014, 0.496], [7.03, 4.851, 1.964], [7.694, 3.838, 6.986], [0.349, 1.085, 11.796], [1.916, 10.777, 3.267], [10.545, 12.29, 8.779], [3.72, 0.72, 5.133], [3.161, 11.678, 10.677], [10.964, 0.924, 12.417], [0.082, 2.18, 6.51], [3.063, 8.034, 6.533], [12.544, 3.127, 1.964], [0.848, 11.922, 10.74], [4.936, 5.839, 9.073], [5.486, 8.996, 9.397], [8.375, 4.164, 9.271], [2.988, 2.579, 3.858], [4.161, 1.257, 7.353]]}}, "structure_relaxed_by_dft": {"cubic_cell_side_angstrom": 12.87, "positions_angstrom": {"H": [[5.819, 11.804, 8.801], [9.511, 8.029, 6.82], [5.845, 9.758, 6.378], [2.656, 7.441, 3.435], [3.938, 10.945, 7.246], [3.204, 9.99, 3.253], [5.687, 7.789, 0.581], [1.76, 9.028, 9.258], [6.166, 10.094, 10.11], [12.247, 8.649, 2.77], [2.23, 6.816, 9.016], [6.246, 11.865, 5.928], [8.172, 12.272, 6.833], [3.506, 10.235, 10.808], [11.477, 7.431, 10.507], [11.329, 5.164, 9.826], [8.212, 11.478, 11.446], [10.357, 6.072, 5.584], [12.628, 7.492, 11.858], [2.748, 7.794, 10.884], [8.695, 10.438, 3.181], [7.531, 7.817, 3.336], [1.396, 7.894, 1.412], [5.378, 2.116, 2.18], [7.539, 8.708, 5.574], [5.922, 3.963, 2.424], [0.289, 9.824, 0.276], [11.495, 11.223, 1.233], [8.479, 7.584, 12.76], [8.494, 9.985, 8.991], [6.601, 6.185, 2.232], [2.645, 5.299, 3.688], [11.465, 0.605, 2.268], [6.455, 11.487, 0.189], [5.282, 0.879, 10.024], [0.781, 8.928, 10.984], [5.223, 7.21, 4.344], [0.813, 12.087, 0.671], [7.142, 1.278, 8.184], [10.39, 8.236, 11.83], [10.088, 7.284, 2.352], [9.598, 7.963, 4.523], [8.126, 9.714, 0.223], [7.043, 7.185, 7.252]], "Si": [[2.996, 4.028, 11.912], [10.724, 8.795, 7.218], [2.976, 2.678, 8.694], [3.66, 12.797, 12.672], [0.531, 5.557, 4.833], [4.181, 7.484, 10.607], [9.326, 2.294, 3.909], [12.395, 7.199, 7.741], [12.763, 6.09, 12.292], [11.837, 10.095, 5.644], [0.223, 9.207, 3.866], [9.507, 0.068, 6.783], [7.705, 0.595, 3.587], [6.128, 0.337, 5.292], [2.407, 1.906, 12.664], [5.296, 5.781, 4.803], [6.021, 0.025, 12.842], [1.708, 1.845, 2.004], [6.802, 7.196, 8.721], [10.63, 9.585, 11.252], [4.633, 9.62, 7.229], [9.012, 10.719, 12.439], [8.149, 7.686, 4.687], [7.643, 1.289, 11.537], [1.004, 4.715, 10.797], [10.419, 2.983, 9.422], [0.016, 9.988, 11.691], [4.098, 5.939, 6.874], [8.826, 4.497, 3.3], [9.277, 11.82, 3.159], [3.443, 5.43, 0.922], [1.764, 7.593, 4.62], [3.916, 4.663, 3.203], [9.99, 10.057, 9.043], [12.642, 0.485, 4.978], [10.482, 5.849, 2.243], [0.786, 10.917, 6.913], [10.249, 12.038, 1.025], [10.991, 6.569, 9.431], [8.675, 6.313, 12.009], [8.359, 2.44, 0.622], [11.151, 3.421, 7.168], [0.842, 1.711, 8.641], [4.503, 3.749, 10.138], [5.084, 6.687, 12.64], [9.74, 0.91, 10.386], [6.602, 1.368, 1.75], [11.586, 5.584, 6.274], [11.524, 1.652, 3.344], [12.721, 5.367, 2.681], [1.513, 3.551, 5.357], [1.985, 12.381, 1.549], [1.823, 12.127, 5.116], [8.712, 6.438, 9.704], [7.611, 5.414, 5.148], [6.729, 3.321, 10.767], [12.585, 2.836, 10.336], [1.315, 6.417, 1.21], [6.348, 1.905, 7.07], [6.799, 5.035, 12.416], [4.681, 12.703, 9.138], [1.357, 8.82, 7.842], [0.043, 12.362, 8.622], [10.61, 5.289, 12.831], [9.364, 2.37, 6.209], [10.716, 11.998, 5.029], [1.228, 5.752, 8.74], [2.435, 4.408, 7.265], [10.665, 3.02, 0.481], [7.021, 4.791, 1.848], [7.699, 3.823, 6.968], [0.348, 1.075, 11.769], [1.913, 10.748, 3.256], [10.548, 12.312, 8.769], [3.738, 0.712, 5.166], [3.172, 11.684, 10.67], [10.978, 0.904, 12.416], [0.091, 2.176, 6.509], [3.075, 8.01, 6.528], [12.561, 3.146, 1.993], [0.858, 11.915, 10.712], [4.902, 5.841, 9.085], [5.474, 8.994, 9.384], [8.362, 4.182, 9.251], [3.012, 2.57, 3.852], [4.154, 1.286, 7.396]]}}, "run_times": ["melt and quenches on learned NEPs in LAMMPS, and an anneal on PET-MAD-S 1.6, 6 runs (129 to 130 atoms): 7,398 to 7,443 s each on 4 vCPUs (AMD EPYC).", "r²SCAN+rVV10 relaxation in VASP, 6 runs (129 to 130 atoms): 359 to 865 s each on 16 vCPUs (AMD EPYC).", "r²SCAN response to a field in VASP, with no result, 3 runs: 74 to 80 s each on 16 vCPUs (AMD EPYC).", "r²SCAN+rVV10 elastic constants in VASP, 6 runs (129 to 130 atoms): 526 to 1,312 s each on 16 vCPUs (AMD EPYC, Intel Xeon).", "HSE06 levels in VASP, 4 runs (129 to 130 atoms): 65 to 502 s each on 16 vCPUs (AMD EPYC, Intel Xeon).", "r²SCAN optical spectrum in VASP, 4 runs (129 to 130 atoms): 290 to 882 s each on 16 vCPUs (AMD EPYC).", "r²SCAN response to a field in VASP (130 atoms): 1,508 s on 16 vCPUs (AMD EPYC).", "r²SCAN+rVV10 force constants in VASP (130 atoms): 633 s on 16 vCPUs (AMD EPYC)."]}